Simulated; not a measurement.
{"formula": "NiS", "space_group": "P6_3/mmc", "property": "the elastic constants, and the bulk, shear and Young's moduli", "method": {"name": "small strains, starting from the crystal as relaxed in r²SCAN+D3", "program": "our DFT code", "run_in": "r²SCAN+D3", "as_run": ["Our DFT code strained the relaxed crystal, in r²SCAN+D3."], "in_general": "The cell is strained slightly along each independent direction, its atoms are relaxed, and the elastic constants are read from the stresses, in the ground state's own method and magnetic order. The moduli are Hill's means for a dense polycrystal at 0 K. They say how a perfect crystal gives at first, and nothing of when it yields or breaks. Our DFT code, VASP or ABINIT gives the forces and stresses, and our own scripts fit the constants to them. Outside our DFT code they also relax the atoms, and they correct VASP's stress for its cutoff."}, "notes": ["Our DFT code strained the relaxed crystal, in r²SCAN+D3."], "caution": "Some of these results are doubtful; see the notes after them.", "values": {"bulk_modulus_in_GPa": 118, "shear_modulus_in_GPa": 53, "Young's_modulus_in_GPa": 138}, "structure": {"cell": {"a": 3.446, "c": 5.372}, "sites": [["Ni", "2a", 0, 0, 0], ["S", "2c", "1/3", "2/3", 0.25]], "relaxed_in": "r²SCAN+D3", "starting_structure": "a measured one from the Crystallography Open Database"}, "notes_on_the_results": {"notes": ["Elastic constants in GPa (atoms relaxed under strains of about 1%, x along a and y in the plane of a and b): C₁₁ = 200, C₁₂ = 82.9, C₁₃ = 76.7, C₃₃ = 188, C₄₄ = 45.8.", "A polycrystal, by Hill's mean: bulk modulus 118 GPa, shear modulus 53.0 GPa, Young's modulus 138 GPa, Poisson's ratio 0.30."], "on_the_method": {"caveats": ["D3's coefficients change steeply with this crystal's size, which may have given it a false cell, energy, modulus or magnetic order."]}}, "run_times": {"this_calculation": ["Our DFT code, r²SCAN+D3 relaxation in a fixed cell for the elastic constants, 5 runs (4 atoms, 1,152 k-points, spin-polarised): from 8 s (1 step) to 16 s (3 steps) on 16 vCPUs, summing to 56 s."]}}